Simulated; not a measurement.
{"step": "ZrHCpCl2* → ZrCpCl2* + H*", "abbreviations": {"Cp": "cyclopentadienyl, C5H5"}, "face": "D0₂₃-ZrAl₃(110)", "about": "Part of a network of reactions for the thermal atomic layer deposition of ZrAl3 on itself. The slab was cut from the crystal at rev-vdW-DF2's lattice (a = 4.007, c = 17.296 Å), and is 8.6 Å thick, with its lowest 57% of atoms held and Al outermost. In rev-vdW-DF2 it had the lowest surface energy of 26 endings of 5 low-index faces that aren't polar, each in its smallest cell, at chemical potentials midway between those of the film's equilibria with its two neighbouring solids. In rev-vdW-DF2's tests of this slab with Cl, CO and an adatom, a finer k-mesh than the energies' moved an energy of adsorption by up to 0.03 eV (1.9%), a wider cell (where the site was the same) by 0.01 eV (0.7%), and more held layers by 0.05 eV (3.6%), where the percentages are of those energies' mean size. The film is taken to be this form of the crystal, though it may grow in another, or be amorphous.", "method": "Plane-wave PAW DFT in our DFT code. rev-vdW-DF2 made the structures and vibrations, from starts that learned potentials proposed, and r²SCAN+rVV10, optB88-vdW and RPBE are single points on those structures. optB88-vdW is close kin to rev-vdW-DF2, so their agreement shows little, and RPBE has no dispersion, so it binds large fragments too weakly. A star marks what is adsorbed. Each fragment is alone in its cell on a clean face, where a film that grows is crowded and rough. Energies are electronic, with no zero-point energy unless they say so. The slab is Al66Zr18, with its lowest 48 atoms held, in a cell of 1.47 nm² by 27.5 Å, with a dipole correction. Its k-mesh is 2×2 shifted for structures and 3×3 shifted for energies, which are extrapolated from a Gaussian smearing of 0.2 eV. Each energy had a search for lower electronic states. rev-vdW-DF2's also tested for a magnet, and the other methods have spin only where it found one. Wavenumbers are with the slab held still, so by the reduced mass the stretch of a bond to one of its atoms is too low, by up to about half where that atom is much the lighter. Reactants and products are each at their lowest found, and apart, from runs that aren't among those timed here. Atoms count as bonded within 1.22 times the sum of their covalent radii plus 0.1 Å, and hollows of different stacking aren't told apart.", "search": "The learned potential PET-MAD began 18 scans and 40 guesses with the bonds half made, and refined the lowest, which it also tried at 24 other places. Another learned potential climbed from 32 copies of the lowest tops. DFT tried 4 of the lowest paths, and a lower one may exist. Moves between sites and conformers are taken to be faster than the step. One calculator jumped between all these structures, which is the likely cause of any warning on its trajectory's energy.", "known_errors": ["Against 15 barriers of small molecules on Ru, Rh, Ir and NiAl, derived from measurements (three are those of functionals that match molecular beams, one of them RPBE), the mean absolute error was 0.41 eV (46% of the mean size) in rev-vdW-DF2, 0.50 (55%) in r²SCAN+rVV10, 0.35 (39%) in optB88-vdW and 0.16 (18%) in RPBE. On average rev-vdW-DF2 put the 7 from the gas 0.56 eV (77%) too low, the 5 splittings on the surface 0.29 eV (31%) too low and the 3 recombinations 0.28 eV (22%) too high. In rev-vdW-DF2, 29 differences between them of over 0.2 eV (0.87 on average) were 58% off, and 86% had the right sign. So rev-vdW-DF2 missed our pass mark (0.2 eV and 25%, with differences under 50% off and 85% right in sign). RPBE met it. Trends between faces are barely tested. No measured case had a halogen, a precursor or a large ligand, or was on Mo or a silicide.", "In all 26 whole reactions that were checked against tabulated enthalpies (of metal halides, carbonyls and RuO₄), all four methods put the way from the gaseous precursor to the film too far uphill, by a mean 1.6 to 1.9 eV a molecule (47% to 57% of the mean size). Their spread doesn't show this error, and how it's shared among the steps is unknown.", "A random 162 steps were searched again on PET-MAD alone, about three times as hard and from another seed. In rev-vdW-DF2 its top was over 0.1 eV lower (about 14% of a typical barrier) in 24, and that much higher in 11. Only 10 of the lower ones were converged saddles that lead to the products, and those were at most 0.5 eV lower.", "As a test of the program alone, VASP made r²SCAN+rVV10 single points on the same structures for 1099 steps of smaller fragments without spin. Its barriers differed from our DFT code's by a mean 0.004 eV (0.6% of their mean size), and by at most 0.03."], "outcome": "The top is a saddle that was converged on DFT's forces, with a negative curvature along its mode. DFT relaxations from its two sides gave the structures before and after it. Those could stop at 0.05 eV/Å, so either may be a shelf and no true minimum.", "top_above_the_reactants_eV": {"rev-vdW-DF2": 0.43, "r²SCAN+rVV10": 0.48, "optB88-vdW": 0.47, "RPBE": 0.46, "range": "0.05 eV, 11% of their mean size (0.05 eV without RPBE)"}, "reaction_energy_eV": {"rev-vdW-DF2": 0.18, "r²SCAN+rVV10": 0.2, "optB88-vdW": 0.21, "RPBE": 0.13, "range": "0.08 eV, 44% of their mean size (0.03 eV without RPBE)", "signs": "agree"}, "rates": {"about": "By transition-state theory, at kT/h over the highest in free energy of the top and the two sides, with no tunnelling, diffusion or count of equivalent paths. Where two fragments meet, a constant is per site, and is to be multiplied by both coverages. The adsorbate's atoms vibrate harmonically on a rigid slab, with imaginary modes and those under 50 cm⁻¹ raised to that, which understates the entropy of what is loosely bound.", "°C": [200, 300, 400], "forward": {"rev-vdW-DF2_zero_point_change_to_the_top_eV": -0.08, "rev-vdW-DF2_prefactor_over_the_top_at_300_°C_per_s": "1.1e+13", "log10_rate_constant_per_s": {"rev-vdW-DF2": [9.3, 10.0, 10.5], "r²SCAN+rVV10": [8.7, 9.5, 10.1], "optB88-vdW": [8.8, 9.6, 10.2], "RPBE": [9.0, 9.8, 10.3], "range": [0.6, 0.5, 0.4], "range_without_RPBE": [0.6, 0.5, 0.4]}}, "backward": {"rev-vdW-DF2_zero_point_change_to_the_top_eV": -0.02, "rev-vdW-DF2_prefactor_over_the_top_at_300_°C_per_s": "6.6e+12", "log10_rate_constant_per_s": {"rev-vdW-DF2": [10.3, 10.8, 11.1], "r²SCAN+rVV10": [10.0, 10.6, 10.9], "optB88-vdW": [10.2, 10.7, 11.1], "RPBE": [9.6, 10.2, 10.6], "range": [0.7, 0.6, 0.5], "range_without_RPBE": [0.3, 0.2, 0.2]}}}, "in_rev-vdW-DF2": {"apart": {"ZrHCpCl2*": "Zr to 5 Al; Cl to 1 Al (×2); H to 1 Al", "ZrCpCl2*": "Zr to 5 Al; Cl to 1 Al (×2)", "H*": "H to 2 Al"}, "along_the_path": {"before": {"eV_against_the_top_on_the_structures_mesh": -0.19, "parting_Zr1–H14_Å": 2.02, "bonded": "Zr to 5 Al and 1 Zr; Cl to 1 Al (×2); H to 1 Al and 1 Zr"}, "top": {"eV_against_the_top_on_the_structures_mesh": 0.0, "parting_Zr1–H14_Å": 2.73, "bonded": "Zr to 5 Al and 1 Zr; Cl to 1 Al (×2); H to 1 Al and 1 Zr"}, "after": {"eV_against_the_top_on_the_structures_mesh": -0.09, "parting_Zr1–H14_Å": 4.26, "bonded": "Zr to 5 Al; Cl to 1 Al (×2); H to 2 Al and 1 Zr"}}, "at_the_top": {"bonds_to_the_slab_Å": {"Zr1–Al(s)": [2.91, 2.99, 3.02, 3.23, 3.37], "Zr1–Zr(s)": [3.86], "Cl12–Al(s)": [2.32], "Cl13–Al(s)": [2.31], "H14–Al(s)": [1.92], "H14–Zr(s)": [2.01]}, "own_bonds_Å": {"Zr1–C2": 2.53, "Zr1–C4": 2.52, "C2–C4": 1.41, "Zr1–C6": 2.51, "C4–C6": 1.42, "Zr1–C8": 2.51, "C6–C8": 1.42, "Zr1–C10": 2.51, "C2–C10": 1.42, "C8–C10": 1.42, "Zr1–Cl12": 2.67, "Zr1–Cl13": 2.67}, "bader_charge_e": -1.28, "bader_charges_e": {"Zr1": 1.56, "C2": -0.12, "C4": -0.13, "C6": -0.16, "C8": -0.15, "C10": -0.17, "Cl12": -0.81, "Cl13": -0.81}, "work_function_eV": {"clean": 4.21, "with_it": 4.08}, "d_band_centre_of_the_bonded_atoms_when_clean_eV": 1.24, "largest_move_of_a_slab_atom_Å": 0.23, "wavenumbers_cm-1": "358i 49 55 60 72 99 117 130 141 169 195 229 247 291 296 310 588 596 775 781 807 825 829 856 876 898 1002 1008 1055 1056 1116 1227 1250 1356 1358 1421 1426 3123 3131 3142 3149 3161", "structure_Å": "Zr1 0.00 0.00 1.60; C2 -0.04 0.93 3.95; H3 -1.00 1.00 4.46; C4 0.83 -0.18 3.97; H5 0.66 -1.11 4.50; C6 1.96 0.12 3.16; H7 2.82 -0.52 2.99; C8 1.78 1.43 2.65; H9 2.48 1.97 2.01; C10 0.53 1.93 3.11; H11 0.13 2.93 2.94; Cl12 -0.13 -2.61 2.15; Cl13 -2.55 -0.19 2.38; H14 0.94 2.25 0.37; Zr(s) 1.58 1.73 -1.46; Al(s) -0.38 -0.33 -1.35; Al(s) -2.87 0.14 0.12; Al(s) -0.96 2.29 0.07; Al(s) 0.21 -2.88 -0.14; Al(s) 2.22 -0.87 -0.25"}}, "run_times": ["a search for a fragment's poses with the learned potential PET-MAD (98 atoms): 792 s on 16 vCPUs (Intel Xeon).", "a search for a step's saddles with the learned potential PET-MAD (98 atoms): 591 s on 16 vCPUs (AMD EPYC).", "rev-vdW-DF2 search for a saddle and its ends in our DFT code, with the learned potential PET-MAD choosing the steps, 2 runs (98 atoms): 362 to 571 s each on 16 vCPUs (AMD EPYC).", "rev-vdW-DF2 relaxation of a slab in our DFT code (84 atoms): 34 s on 16 vCPUs (Intel Xeon).", "rev-vdW-DF2 single point on a slab in our DFT code, with a search for lower electronic states, 3 runs (84 to 98 atoms): 20 to 343 s each on 16 vCPUs (AMD EPYC).", "r²SCAN+rVV10 single point on a slab in our DFT code, with a search for lower electronic states, 2 runs (84 to 98 atoms): 112 to 216 s each on 16 vCPUs (AMD EPYC, Intel Xeon).", "optB88-vdW single point on a slab in our DFT code, with a search for lower electronic states, 2 runs (84 to 98 atoms): 71 to 135 s each on 16 vCPUs (AMD EPYC, Intel Xeon).", "RPBE single point on a slab in our DFT code, with a search for lower electronic states, 2 runs (84 to 98 atoms): 30 to 112 s each on 16 vCPUs (AMD EPYC, Intel Xeon).", "searches for saddles and their ends with a learned potential, and not DFT (98 atoms): 29 s on one shared H100.", "rev-vdW-DF2 force constants of an adsorbate by finite differences in our DFT code, 3 runs (98 atoms): 401 to 506 s each on 16 vCPUs (AMD EPYC)."]}